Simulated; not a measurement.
{"formula": "PuRu2SiC", "space_group": "Cmcm", "property": "Bader charges", "method": {"name": "r²SCAN, with Bader's analysis of the density", "program": "our DFT code", "known_error": "In our tests on over 100 crystals, our DFT code's and VASP's mean charges of an element differed by 0.01 e in the median, and by about 0.3 e at most, in perchlorates, where our DFT code's match a calculation with all the electrons."}, "notes": ["A Bader charge is not an oxidation state: in a salt it's usually smaller, and in an alloy it also counts how the atoms share the space.", "Our own script averages the atoms' charges, and gives any maximum of the density on a bond between two like atoms of a non-metal or metalloid to those atoms.", "Electrons between the atoms, as in an electride, count as an atom's unless the density has a maximum there.", "The values leave out spin–orbit coupling.", "The remaining notes are on the crystal's structure and ground state.", "A partly filled 5f shell has several states in r²SCAN, and a calculation can end in one that is up to 0.1 eV per atom above the lowest, with another gap and another ranking of the magnetic orders. In our tests, r²SCAN's volumes for metals with moments on plutonium ran from 6% too small to 10% too large.", "The ground state's moments on plutonium are the spins alone, without the orbital moments that spin–orbit coupling brings. The real moments on plutonium, and their order, may be quite different, and in many such metals they vanish.", "DFT can miss strong correlation in the 5f bands of plutonium, so the real states at the Fermi level may be quite different.", "r²SCAN can give a metal moments that are too large, or that the real one lacks, and can choose the wrong order."], "caution": "The crystal's structure or ground state is in some doubt; see the notes after the results.", "values": {"mean_charges_e": {"Pu": 1.62, "Ru": -0.36, "Si": 0.21, "C": -1.11}, "mean_basin_volumes_Å3": {"Pu": 18.6, "Ru": 16.6, "Si": 12.9, "C": 11.1}}, "structure": {"cell": {"a": 3.863, "b": 11.115, "c": 7.071}, "sites": [["Pu", "4c", 0, 0.4473, 0.25], ["Ru", "8f", 0, 0.1648, 0.0571], ["Si", "4c", 0, 0.727, 0.25], ["C", "4a", 0, 0, 0]], "relaxed_in": "r²SCAN", "starting_structure": "a calculated one from the Alexandria database"}, "ground_state": {"method": "r²SCAN", "program": "our DFT code", "energy_above_hull_meV_per_atom": 0, "magnetic_order": "antiferromagnetic", "kind_of_order_is_decided_in_this_method": false}, "notes_on_the_results": {"notes": ["The remaining notes are on the crystal's structure and ground state.", "The magnetic order is undecided, since the lowest states are too close to rank with confidence.", "In its magnetic order, a distortion shifts atoms by up to 0.01 Å, which is averaged out in the structure that is given."]}, "run_times": {"this_property": ["Our DFT code, r²SCAN single point with Bader charges (20 atoms, 384 k-points, spin-polarised): 2.2 min on 32 vCPUs (AMD EPYC)."]}}